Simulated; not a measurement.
{"material": "amorphous Ta₈₀Ti₂₀ oxide", "family": "optical oxide films and glasses", "design": {"base": "Ta", "second": "Ti", "second_percent": 20, "third": null, "third_percent": 0, "fourth": null, "fourth_percent": 0}, "nominal_atomic_percent": {"O": 70.59, "Ta": 23.53, "Ti": 5.88}, "method": "One cell of this glass, which learned potentials quenched from the melt and DFT then relaxed. One cell's values scatter about the glass's. Springs kept the hot anions from pairing. So fast a quench leaves more disorder than a real glass has, and the composition may really crystallise or unmix. VASP then calculated the cells in r²SCAN+rVV10 at one k-point, without spin. A cell counts as relaxed if no force is over 0.15 eV/Å. A learned potential proposes how the ions follow a strain or a field, and directions in which it slides are pinned. That can leave one cell's modulus a fifth too high. The moduli are Voigt's averages, an upper bound. Neighbours are counted within 1.32 times the cation's usual distance to its three nearest anions, and their means are over the cations. The mean bond length averages each kind of bond's median. The formation energy is from the elements' crystals and molecules, whose runs had their own cutoff and k-meshes, with no correction. The electrons' responses are plain r²SCAN's. The spectrum is of independent electrons on a finer mesh, with the empty bands raised by HSE06's shift. Tauc's line is fitted where α is 30,000 to 200,000 per cm, and no gap is given where it ends well below the cells' lowest transitions. The index is at 633 nm, from ε∞ in a finite field, with that spectrum's dispersion.", "check_against_measurements": {"summary": "Against measurements on dense films and bulk glasses of oxides and oxynitrides, this method's mean error, and its root-mean-square error in a change, were: density 1% low and 5% (45 cases); Young's modulus 18% low and 21% (29 cases); index 1% high and 3% (34 cases); dielectric constant κ 3% low and 37% (76 cases); Tauc gap 13% low and 23% (31 cases, and 1 with no value). Over amorphous materials of all sorts, they were 1% high and 2% for 50 bond lengths, and 1% high and 13% for 53 coordination numbers. No formation energy or thermal conductivity was compared.", "properties": {"density": {"bar": "met", "least_change_taken_as_resolved": "12%"}, "Young's modulus": {"bar": "missed, with an error in a change of 21% (23% among films), against a bar of 11% and 64% for predicting no change", "least_change_taken_as_resolved": "26%"}, "refractive index": {"bar": "missed, with an error in a change of 4.1% among films, against a bar of 3.5% and 19% for predicting no change", "least_change_taken_as_resolved": "7%"}, "dielectric constant κ": {"bar": "missed, with an error in a change of 37% (45% among films), against a bar of 15% and 90% for predicting no change", "least_change_taken_as_resolved": "57%"}, "Tauc gap": {"bar": "missed, with an error in a change of 23%, against a bar of 9% and 39% for predicting no change", "least_change_taken_as_resolved": "26%"}, "mean bond length": {"bar": "missed, with an error in a change of 2.7% among films, against a bar of 2% and 22% for predicting no change", "least_change_taken_as_resolved": "4%"}, "mean coordination number": {"bar": "missed, with an error in a change of 13% (15% among films), against a bar of 10% and 69% for predicting no change", "least_change_taken_as_resolved": "17%"}}}, "atoms_in_the_cell": {"O": 72, "Ta": 24, "Ti": 6}, "density_g_per_cm3": 6.923, "youngs_modulus_gpa": 106.441, "mean_coordination": 5.6, "mean_bond_length_angstrom": 1.957, "formation_energy_ev_per_atom": -3.078, "static_dielectric_constant": 19.681, "refractive_index": 2.149, "tauc_gap_ev": 4.53, "bulk_modulus_gpa": 64.995, "shear_modulus_gpa": 43.373, "electronic_dielectric_constant": 4.415, "hse06_gap_between_levels_at_gamma_ev": 4.504, "failures": [], "structure_from_the_learned_potential": {"cubic_cell_side_angstrom": 11.194, "positions_angstrom": {"O": [[6.265, 2.47, 5.187], [0.25, 8.833, 9.642], [11.095, 6.288, 10.481], [1.789, 9.351, 6.144], [10.958, 2.698, 1.51], [10.818, 5.298, 7.793], [6.834, 3.084, 10.324], [3.408, 2.289, 8.74], [8.621, 7.335, 9.853], [3.951, 0.049, 2.157], [4.369, 9.613, 6.896], [5.96, 1.895, 8.016], [3.321, 9.609, 0.446], [1.729, 6.052, 5.963], [5.783, 9.655, 2.941], [6.97, 6.531, 7.712], [2.118, 5.462, 8.956], [2.035, 0.057, 4.081], [2.081, 8.043, 2.265], [2.605, 8.817, 8.63], [8.983, 9.432, 4.563], [6.427, 5.078, 4.649], [4.906, 7.504, 1.803], [6.547, 8.946, 10.765], [4.919, 4.64, 8.535], [7.507, 0.376, 3.666], [7.32, 7.139, 2.783], [10.957, 7.964, 7.071], [3.143, 2.96, 1.972], [9.402, 3.401, 3.665], [0.673, 11.094, 7.99], [8.282, 9.617, 1.966], [9.266, 9.707, 10.764], [3.848, 4.343, 4.64], [0.751, 2.851, 9.189], [1.473, 3.991, 0.073], [6.407, 9.112, 8.214], [1.425, 2.706, 4.12], [3.602, 9.058, 4.1], [7.61, 0.7, 10.509], [11.188, 7.147, 4.248], [6.243, 6.234, 10.814], [9.073, 6.193, 5.696], [9.876, 3.906, 10.352], [3.123, 6.309, 0.185], [6.035, 2.418, 2.524], [1.819, 0.996, 1.196], [8.653, 2.095, 8.292], [9.034, 1.875, 5.731], [6.674, 8.546, 5.327], [6.394, 0.253, 1.384], [4.321, 10.792, 9.607], [10.724, 8.032, 1.346], [8.393, 2.433, 1.009], [2.865, 0.678, 6.682], [7.767, 4.877, 1.592], [4.96, 4.865, 2.126], [4.116, 1.769, 3.967], [10.492, 0.766, 4.048], [0.014, 4.418, 5.253], [4.717, 7.415, 9.187], [4.148, 4.169, 10.792], [7.562, 0.018, 6.392], [10.522, 5.463, 1.981], [2.263, 3.383, 6.836], [0.288, 1.965, 6.553], [10.324, 1.24, 10.561], [5.197, 10.96, 5.071], [1.896, 5.436, 2.643], [1.955, 0.812, 10.035], [7.644, 4.025, 6.855], [4.757, 1.687, 11.088]], "Ta": [[2.939, 4.617, 1.245], [5.523, 0.572, 3.281], [2.096, 4.312, 5.32], [6.816, 7.468, 9.32], [0.703, 2.084, 11.155], [4.998, 2.928, 9.36], [10.768, 2.511, 4.939], [3.786, 5.779, 9.692], [8.886, 0.096, 4.792], [8.777, 2.326, 10.096], [3.404, 0.253, 0.002], [1.762, 1.604, 7.868], [10.232, 8.018, 10.723], [10.957, 6.353, 6.087], [9.477, 3.885, 1.919], [7.406, 8.838, 3.458], [3.108, 10.403, 5.372], [3.775, 8.887, 2.212], [7.326, 2.16, 6.764], [0.307, 4.794, 9.433], [7.636, 10.243, 0.279], [6.282, 6.037, 1.504], [0.553, 6.878, 2.532], [0.962, 9.276, 7.886]], "Ti": [[6.566, 1.992, 0.767], [6.203, 9.847, 6.416], [2.531, 1.495, 3.042], [4.373, 9.265, 8.694], [7.424, 5.632, 6.131], [5.427, 3.692, 4.015]]}}, "structure_relaxed_by_dft": {"cubic_cell_side_angstrom": 11.152, "positions_angstrom": {"O": [[6.25, 2.438, 5.136], [0.354, 8.861, 9.709], [11.064, 6.282, 10.474], [1.764, 9.333, 6.136], [10.95, 2.649, 1.562], [10.744, 5.28, 7.787], [6.811, 3.093, 10.287], [3.356, 2.335, 8.707], [8.629, 7.324, 9.811], [3.925, 0.029, 2.146], [4.355, 9.543, 6.858], [5.917, 1.893, 7.973], [3.333, 9.545, 0.417], [1.709, 6.071, 5.97], [5.76, 9.615, 2.924], [6.934, 6.504, 7.669], [2.093, 5.454, 8.908], [2.003, 0.059, 4.077], [2.068, 8.004, 2.246], [2.608, 8.696, 8.571], [8.985, 9.363, 4.55], [6.422, 5.056, 4.572], [4.897, 7.449, 1.812], [6.53, 8.907, 10.73], [4.899, 4.649, 8.495], [7.49, 0.337, 3.665], [7.339, 7.117, 2.737], [10.867, 7.942, 7.114], [3.111, 2.904, 1.918], [9.345, 3.41, 3.643], [0.646, 11.051, 7.964], [8.28, 9.604, 1.949], [9.243, 9.7, 10.676], [3.854, 4.334, 4.641], [0.678, 2.835, 9.137], [1.468, 3.968, 0.053], [6.399, 9.074, 8.177], [1.429, 2.734, 4.094], [3.576, 9.019, 4.085], [7.559, 0.718, 10.44], [11.138, 7.154, 4.259], [6.252, 6.196, 10.786], [9.023, 6.182, 5.657], [9.855, 3.89, 10.44], [3.061, 6.287, 0.194], [6.018, 2.395, 2.501], [1.788, 0.923, 1.183], [8.624, 2.129, 8.251], [9.007, 1.875, 5.682], [6.653, 8.496, 5.297], [6.36, 0.237, 1.371], [4.263, 10.775, 9.532], [10.639, 8.027, 1.396], [8.369, 2.379, 1.014], [2.862, 0.681, 6.668], [7.734, 4.819, 1.588], [4.914, 4.825, 2.131], [4.092, 1.755, 3.932], [10.456, 0.787, 3.974], [11.151, 4.427, 5.244], [4.732, 7.401, 9.198], [4.15, 4.179, 10.762], [7.558, 0.013, 6.369], [10.501, 5.433, 1.977], [2.226, 3.384, 6.793], [0.278, 1.945, 6.497], [10.269, 1.211, 10.525], [5.189, 10.921, 5.063], [1.898, 5.391, 2.688], [1.934, 0.833, 9.989], [7.6, 4.012, 6.786], [4.735, 1.68, 11.031]], "Ta": [[2.939, 4.603, 1.266], [5.515, 0.555, 3.274], [2.088, 4.336, 5.282], [6.822, 7.433, 9.291], [0.686, 2.072, 11.116], [4.971, 2.929, 9.313], [10.723, 2.525, 4.878], [3.764, 5.779, 9.656], [8.898, 0.074, 4.776], [8.746, 2.329, 10.063], [3.38, 0.245, 0.01], [1.723, 1.611, 7.829], [10.232, 8.021, 10.709], [10.904, 6.333, 6.092], [9.457, 3.855, 1.882], [7.407, 8.811, 3.441], [3.107, 10.364, 5.368], [3.768, 8.851, 2.2], [7.305, 2.135, 6.723], [0.32, 4.781, 9.42], [7.621, 10.216, 0.263], [6.264, 5.999, 1.515], [0.541, 6.864, 2.544], [0.949, 9.228, 7.885]], "Ti": [[6.54, 1.978, 0.746], [6.195, 9.795, 6.397], [2.494, 1.469, 3.024], [4.342, 9.221, 8.666], [7.381, 5.622, 6.081], [5.406, 3.671, 3.976]]}}, "run_times": ["melt and quench on the learned potential PET-MAD-S 1.6 (with VASP's single points, to correct its pressure), 6 runs (102 atoms): 7,784 to 9,038 s each on 4 vCPUs (AMD EPYC).", "r²SCAN+rVV10 relaxation in VASP, 6 runs (102 atoms): 501 to 2,742 s each on 16 vCPUs (AMD EPYC, Intel Xeon).", "r²SCAN response to a field in VASP, 4 runs (102 atoms): 1,270 to 4,110 s each on 16 vCPUs (AMD EPYC, Intel Xeon).", "r²SCAN+rVV10 force constants in VASP, 4 runs (102 atoms): 548 to 1,206 s each on 16 vCPUs (AMD EPYC, Intel Xeon).", "r²SCAN+rVV10 elastic constants in VASP, 6 runs (102 atoms): 1,158 to 1,487 s each on 16 vCPUs (AMD EPYC, Intel Xeon).", "HSE06 levels in VASP, 4 runs (102 atoms): 323 to 392 s each on 16 vCPUs (AMD EPYC).", "r²SCAN optical spectrum in VASP, 4 runs (102 atoms): 634 to 1,005 s each on 16 vCPUs (AMD EPYC, Intel Xeon).", "r²SCAN response to a field in VASP (again, by damped steps, as the Born charges had missed their sum rule), 2 runs (102 atoms): 4,344 to 5,020 s each on 16 vCPUs (AMD EPYC)."]}